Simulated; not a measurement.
{"series": "Crystals in I4_1/amd with 2+4+16 Zn and 2 X in the primitive cell: Hall coefficients", "what_changes": "the element X, and at times its site or the structure's type", "about": "These values are gathered from the members' own records, and the series may have further members that aren't given here. A pair of members is compared in the methods that have both. The methods disagree on it if two put it in opposite orders, each by more than any stated margin, and it's otherwise too close to tell if one is within that margin. Signs are counted likewise. A percentage is null where the mean size is within the margin. Agreement between methods doesn't show that they're right.", "quantities": [{"quantity": "the mean weak-field Hall coefficient at 295 K, for equal mean free paths, in 1e-10 m³/C", "methods_and_checks": ["Plane-wave PAW DFT, on perfect crystals at zero pressure, some of which may really be disordered, or stable only at another pressure or temperature. The main method is r²SCAN. Every method takes the main one's 0 K lattice. The transport is semiclassical, and the scattering isn't calculated: all states are assumed to have equal paths. The mean is a third of the Hall tensor's trace, and is negative for electrons. Our Hall coefficients missed their lab check, which was fixed beforehand for equal paths. In 15 nonmagnetic compounds at room temperature, two of them silicides and none an aluminide, the main method's differed from the measured ones by a median 59%, with one sign wrong, and 5 of 14 elements' signs were wrong too. For equal times the compounds' differed by 57%, with no sign wrong. With the phonons' own scattering they differed by 39%, with no sign wrong, in the 14 that gave a value. Most of the measurements are of films or were read off figures, and three doubtful ones were left out. Other studies of three of our worst misses, which we looked for only afterwards, differ from those used by up to tenfold and lie nearer to ours, so these figures may overstate our errors up to twofold."], "members": [{"member": "CaZn11 (I4_1/amd)", "note": "The mean Hall coefficient's sign depends on the scattering: r²SCAN's for equal paths is the opposite of that for equal times, and so may be wrong. In r²SCAN its bands' parts of the mean Hall coefficient for equal paths nearly cancel, so unequal scattering could change even its sign.", "r²SCAN": 2.54, "PBEsol": 2.25, "LAK": 2.08, "HSE06": 2.76}, {"member": "SrZn11 (I4_1/amd)", "note": "The mean Hall coefficient's sign depends on the scattering: r²SCAN's for equal paths is the opposite of that for equal times, and so may be wrong. In r²SCAN its bands' parts of the mean Hall coefficient for equal paths nearly cancel, so unequal scattering could change even its sign.", "r²SCAN": 1.93, "PBEsol": 1.59, "LAK": 1.88, "HSE06": 2.06, "r²SCAN with spin–orbit coupling": 1.94}], "agreement": {"margin": 0.05, "all methods": {"on_each_member's_sign": {"agree": 2, "disagree": 0}, "on_each_pair's_order": {"agree": 1, "disagree": 0}}, "PBEsol against r²SCAN": {"on_each_member's_sign": {"agree": 2, "disagree": 0}, "on_each_pair's_order": {"agree": 1, "disagree": 0}, "mean_difference": -0.315, "mean_absolute_difference_as_percent_of_the_mean_size": 14.1, "mean_absolute_difference_in_changes_between_members_as_percent_of_their_mean_size": 8.2}, "LAK against r²SCAN": {"on_each_member's_sign": {"agree": 2, "disagree": 0}, "on_each_pair's_order": {"agree": 1, "disagree": 0}, "mean_difference": -0.255, "mean_absolute_difference_as_percent_of_the_mean_size": 11.4, "mean_absolute_difference_in_changes_between_members_as_percent_of_their_mean_size": 67.2}, "HSE06 against r²SCAN": {"on_each_member's_sign": {"agree": 2, "disagree": 0}, "on_each_pair's_order": {"agree": 1, "disagree": 0}, "mean_difference": 0.175, "mean_absolute_difference_as_percent_of_the_mean_size": 7.8, "mean_absolute_difference_in_changes_between_members_as_percent_of_their_mean_size": 14.8}}}, {"quantity": "the mean weak-field Hall coefficient at 295 K, for equal relaxation times, in 1e-10 m³/C", "methods_and_checks": ["Plane-wave PAW DFT, on perfect crystals at zero pressure, some of which may really be disordered, or stable only at another pressure or temperature. The main method is r²SCAN. Every method takes the main one's 0 K lattice. The transport is semiclassical, and the scattering isn't calculated: all states are assumed to have equal times. The mean is a third of the Hall tensor's trace, and is negative for electrons. Our Hall coefficients missed their lab check, which was fixed beforehand for equal paths. In 15 nonmagnetic compounds at room temperature, two of them silicides and none an aluminide, the main method's differed from the measured ones by a median 59%, with one sign wrong, and 5 of 14 elements' signs were wrong too. For equal times the compounds' differed by 57%, with no sign wrong. With the phonons' own scattering they differed by 39%, with no sign wrong, in the 14 that gave a value. Most of the measurements are of films or were read off figures, and three doubtful ones were left out. Other studies of three of our worst misses, which we looked for only afterwards, differ from those used by up to tenfold and lie nearer to ours, so these figures may overstate our errors up to twofold."], "members": [{"member": "CaZn11 (I4_1/amd)", "note": "The mean Hall coefficient's sign depends on the scattering: r²SCAN's for equal paths is the opposite of that for equal times, and so may be wrong. In r²SCAN its bands' parts of the mean Hall coefficient for equal paths nearly cancel, so unequal scattering could change even its sign.", "r²SCAN": -1.7, "PBEsol": -1.34, "LAK": -2.4, "HSE06": -1.99}, {"member": "SrZn11 (I4_1/amd)", "note": "The mean Hall coefficient's sign depends on the scattering: r²SCAN's for equal paths is the opposite of that for equal times, and so may be wrong. In r²SCAN its bands' parts of the mean Hall coefficient for equal paths nearly cancel, so unequal scattering could change even its sign.", "r²SCAN": -1.22, "PBEsol": -1.21, "LAK": -1.63, "HSE06": -1.27, "r²SCAN with spin–orbit coupling": -1.24}], "agreement": {"margin": 0.05, "all methods": {"on_each_member's_sign": {"agree": 2, "disagree": 0}, "on_each_pair's_order": {"agree": 1, "disagree": 0}}, "PBEsol against r²SCAN": {"on_each_member's_sign": {"agree": 2, "disagree": 0}, "on_each_pair's_order": {"agree": 1, "disagree": 0}, "mean_difference": 0.185, "mean_absolute_difference_as_percent_of_the_mean_size": 12.7, "mean_absolute_difference_in_changes_between_members_as_percent_of_their_mean_size": 72.9}, "LAK against r²SCAN": {"on_each_member's_sign": {"agree": 2, "disagree": 0}, "on_each_pair's_order": {"agree": 1, "disagree": 0}, "mean_difference": -0.555, "mean_absolute_difference_as_percent_of_the_mean_size": 38.0, "mean_absolute_difference_in_changes_between_members_as_percent_of_their_mean_size": 60.4}, "HSE06 against r²SCAN": {"on_each_member's_sign": {"agree": 2, "disagree": 0}, "on_each_pair's_order": {"agree": 1, "disagree": 0}, "mean_difference": -0.17, "mean_absolute_difference_as_percent_of_the_mean_size": 11.6, "mean_absolute_difference_in_changes_between_members_as_percent_of_their_mean_size": 50.0}}}, {"quantity": "the transverse magnetoresistance at 295 K, in 10 T and for a path of 10 nm, in %", "methods_and_checks": ["Plane-wave PAW DFT, on perfect crystals at zero pressure, some of which may really be disordered, or stable only at another pressure or temperature. The main method is r²SCAN. Every method takes the main one's 0 K lattice. The transport is semiclassical, and the scattering isn't calculated: all states are assumed to have equal paths. It's a mean over three axes at right angles, and has no lab check."], "members": [{"member": "CaZn11 (I4_1/amd)", "r²SCAN": 3.3, "PBEsol": 3.5, "LAK": 3.2, "HSE06": 3.3}, {"member": "SrZn11 (I4_1/amd)", "r²SCAN": 3.3, "PBEsol": 3.5, "LAK": 3.2, "HSE06": 3.3, "r²SCAN with spin–orbit coupling": 3.3}], "agreement": {"margin": 0.01, "all methods": {"on_each_member's_sign": {"agree": 2, "disagree": 0}, "on_each_pair's_order": {"agree": 0, "disagree": 0, "too_close_to_tell": 1}}, "PBEsol against r²SCAN": {"on_each_member's_sign": {"agree": 2, "disagree": 0}, "on_each_pair's_order": {"agree": 0, "disagree": 0, "too_close_to_tell": 1}, "mean_difference": 0.2, "mean_absolute_difference_as_percent_of_the_mean_size": 6.1, "mean_absolute_difference_in_changes_between_members_as_percent_of_their_mean_size": null}, "LAK against r²SCAN": {"on_each_member's_sign": {"agree": 2, "disagree": 0}, "on_each_pair's_order": {"agree": 0, "disagree": 0, "too_close_to_tell": 1}, "mean_difference": -0.1, "mean_absolute_difference_as_percent_of_the_mean_size": 3.0, "mean_absolute_difference_in_changes_between_members_as_percent_of_their_mean_size": null}, "HSE06 against r²SCAN": {"on_each_member's_sign": {"agree": 2, "disagree": 0}, "on_each_pair's_order": {"agree": 0, "disagree": 0, "too_close_to_tell": 1}, "mean_difference": 0.0, "mean_absolute_difference_as_percent_of_the_mean_size": 0.0, "mean_absolute_difference_in_changes_between_members_as_percent_of_their_mean_size": null}}}]}